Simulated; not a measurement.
{"formula": "Ba3Rh7In2", "space_group": "R-3m", "property": "optical response and colour of a metal", "method": {"name": "r²SCAN", "program": "dft", "known_error": "In our tests on 21 metals, its reflectance near 633 nm missed the measured one by 4 percentage points in the median, but by 19 to 28 in copper, TiN and AuAl₂, and in an earlier test by 38 in VN."}, "notes": ["The spectrum is that of independent particles, without local fields or spin–orbit coupling. The free electrons' damping isn't calculated, but taken as 0.1 eV. The transitions between bands are smeared by 0.1 eV, and their lifetimes, which would smooth peaks and dips, are left out.", "A reflectance is a flat surface's at normal incidence, and the colour is that of its mirror reflection in daylight. They and ε are means over polarisations. The film is free-standing and has that mean ε, and the sunlight is AM1.5G. The sphere is far smaller than the wavelength, and a value for a range is a mean over photon energy.", "The lowest plasmon is taken as the first energy at which ε₁ rises through zero with an ε₂ under 2, or under 5 if that zero is sharp. The strongest peak of energy loss can lie far higher. Over 8 eV ε₁ often grazes zero, so the plasmon can be many eV wide, and another zero could have counted. Its energy hasn't been tested against measurement."], "structure": {"cell": {"a": 5.762, "c": 25.458}, "sites": [["Ba", "3a", 0, 0, 0], ["Ba", "6c", 0, 0, 0.1385], ["Rh", "3b", 0, 0, 0.5], ["Rh", "18h", 0.1665, 0.8335, 0.4174], ["In", "6c", 0, 0, 0.334]], "relaxed_in": "r²SCAN", "starting_structure": "a calculated one from the Alexandria database"}, "values": {"unscreened_plasma_energy_of_free_electrons_eV": 2.45, "least_unscreened_plasma_energy_over_polarisations_eV": 1.95, "polarisation_of_plasmon_and_onset": "across c", "lowest_plasmon_eV": 11.24, "interband_onset_eV": null, "reflectance_percent": {"450 nm": 50, "550 nm": 57, "633 nm": 60, "650 nm": 60}, "permittivity_at_633_nm": {"ε1": -6.4, "ε2": 21}, "interband_ε2": {"0.5 eV": 53, "0.75 eV": 45, "1 eV": 55, "1.25 eV": 44, "1.5 eV": 33, "2 eV": 20, "3 eV": 11, "5 eV": 6.6}, "plasmonic_quality_−ε1/ε2_at_633_nm": 0.3, "colour_CIELAB": {"L*": 80, "a*": 0, "b*": 5, "C*": 5}, "sunlight_absorbed_by_an_opaque_piece_percent": 40, "daylight_through_a_10_nm_film_percent": 25, "width_of_hyperbolic_range_eV": 0.0, "absorption_of_a_small_sphere_in_water_um2_per_um3": {"400 to 700 nm": 18, "700 to 1350 nm": 4.2}, "mean_interband_ε2_from_800_to_2500_nm": 46}, "ground_state": {"method": "r²SCAN", "program": "dft", "energy_above_hull_meV_per_atom": 0, "magnetic_order": "none"}, "notes_on_the_results": {"notes": ["The free electrons' plasma energy is 2.45 eV (2.7 across c and 1.9 along c). The plasmon is given for light polarised across c, where the crystal conducts best. That polarisation's ε₁ first rises through zero at 0.49 eV, but with an ε₂ of 66 that is too damped to count as a plasmon. The lowest zero that is sharp, or has little loss, is the plasmon at 11.24 eV.", "Up to 8 eV, the mean ε₂ of the transitions between bands has a local peak of 57 at 1.0 eV. For light polarised across c, the ε₂ of the transitions between bands is already over 1 at 0.3 eV, the lowest energy that is looked at, so no onset is given. A clear window, in which it stays under 1 just above the plasmon, is looked for only where the plasmon lies under 5 eV.", "At 633 nm, by axis, ε is −3.6 + 17i across c and −12 + 30i along c. Depending on the polarisation, it reflects 56% across c and 68% along c, a contrast of 12 points.", "The absorption of a small sphere of it in water has no strong, clear peak between 0.5 and 5 eV, but rises to 76 μm² per μm³ by 5 eV. The sphere's plasmon needs ε₁ near −3.5 and a small ε₂.", "From 0.3 eV, the lowest energy that is looked at, to 0.48 eV, ε₁ is negative for one polarisation and positive for another, and that is the widest of several such stretches. But to count as hyperbolic it has to be larger in size than ε₂ in both, and no such range is 0.05 eV wide. Within that stretch it comes nearest at 0.30 eV, where ε is −16 + 106i across c and 24 + 60i along c."]}, "run_times": {"this_property": ["r²SCAN single point with independent-particle optics (12 atoms, 256 k-points, 208 bands, k·p interpolation between the k-points): 2.4 min on 4 vCPUs (AMD EPYC)."]}}